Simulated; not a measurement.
{"formula": "C11H9CuN2O6P", "space_group": "P-1", "property": "Bader charges", "method": {"name": "r²SCAN+rVV10, with Bader's analysis of the density", "program": "our DFT code", "known_error": "In our tests on over 100 crystals, our DFT code's and VASP's mean charges of an element differed by 0.01 e in the median, and by about 0.3 e at most, in perchlorates, where our DFT code's match a calculation with all the electrons."}, "notes": ["Sites are numbered by element in the order of the structure's list, and are given only where an element's atoms differ by 0.05 e or more.", "A Bader charge is not an oxidation state: in a salt it's usually smaller, and in an alloy it also counts how the atoms share the space.", "Our own script averages the atoms' charges, and gives any maximum of the density on a bond between two like atoms of a non-metal or metalloid to those atoms.", "The remaining notes are on the crystal's structure and ground state.", "r²SCAN binds monovalent Cu in oxides too weakly against divalent Cu and the metal, by about 0.1 eV for each Cu atom in our test against measurement. So it makes Cu₂O unstable against CuO and Cu, though the real one is stable.", "Without a U, the gap in r²SCAN+rVV10 of a compound with moments on an open d shell can be several times too narrow.", "r²SCAN+rVV10 can choose the wrong magnetic order, or give one to a crystal that really has none."], "caution": "The crystal's structure or ground state is in some doubt; see the notes after the results.", "values": {"mean_charges_e": {"N": -1.31, "H": 0.24, "Cu": 1.22, "C": 0.35, "P": 3.88, "O": -1.41}, "charges_of_unlike_sites_e": {"H1": 0.12, "H2": 0.14, "H3": 0.11, "H4": 0.66, "H5": 0.17, "H6": 0.1, "H7": 0.66, "H8": 0.12, "H9": 0.1, "C1": 0.0, "C2": 0.52, "C3": 0.01, "C4": -0.01, "C5": 0.52, "C6": 1.78, "C7": 0.5, "C8": 0.52, "C9": 0.01, "C10": -0.02, "C11": -0.02, "O1": -1.5, "O2": -1.27, "O3": -1.48, "O4": -1.47, "O5": -1.48, "O6": -1.25}, "mean_basin_volumes_Å3": {"N": 12.4, "H": 4.9, "Cu": 10.9, "C": 9.5, "P": 2.8, "O": 16.6}}, "structure": {"cell": {"a": 8.157, "b": 8.626, "c": 9.327, "alpha": 102.76, "beta": 104.67, "gamma": 105.66}, "sites": [["N", "2i", 0.061, 0.4647, 0.2823], ["N", "2i", 0.2717, 0.3644, 0.4666], ["H", "2i", 0.002, 0.8981, 0.3667], ["H", "2i", 0.1154, 0.5989, 0.9388], ["H", "2i", 0.159, 0.3158, 0.8942], ["H", "2i", 0.2552, 0.0305, 0.8768], ["H", "2i", 0.3725, 0.1729, 0.4858], ["H", "2i", 0.3668, 0.7296, 0.7457], ["H", "2i", 0.452, 0.932, 0.2147], ["H", "2i", 0.437, 0.6804, 0.234], ["H", "2i", 0.4442, 0.393, 0.1052], ["Cu", "2i", 0.1072, 0.2481, 0.2497], ["C", "2i", 0.0178, 0.7751, 0.3434], ["C", "2i", 0.0477, 0.4991, 0.8284], ["C", "2i", 0.0729, 0.344, 0.802], ["C", "2i", 0.1332, 0.7385, 0.4588], ["C", "2i", 0.1527, 0.5797, 0.4253], ["C", "2i", 0.2362, 0.8794, 0.6098], ["C", "2i", 0.2678, 0.5193, 0.533], ["C", "2i", 0.3742, 0.2955, 0.5484], ["C", "2i", 0.3687, 0.6071, 0.6888], ["C", "2i", 0.48, 0.3785, 0.7037], ["C", "2i", 0.4761, 0.5361, 0.7741], ["P", "2i", 0.2119, 0.9633, 0.0768], ["O", "2i", 0.0345, 0.8311, 0.9676], ["O", "2i", 0.1488, 0.912, 0.6998], ["O", "2i", 0.2074, 0.0703, 0.2273], ["O", "2i", 0.2975, 0.0868, 0.9924], ["O", "2i", 0.3408, 0.8619, 0.1208], ["O", "2i", 0.3974, 0.9556, 0.6298]], "relaxed_in": "r²SCAN+rVV10", "starting_structure": "a measured one from the Crystallography Open Database"}, "ground_state": {"method": "r²SCAN+rVV10", "program": "our DFT code", "energy_above_hull_meV_per_atom": 196, "magnetic_order": "ferromagnetic", "kind_of_order_is_decided_in_this_method": false}, "notes_on_the_results": {"notes": ["The remaining notes are on the crystal's structure and ground state.", "Its volume ends 5% smaller than in the measured structure from which it began. The calculation leaves out thermal and zero-point expansion.", "The magnetic order is undecided, since the lowest states are too close to rank with confidence.", "The gap depends on the order: in r²SCAN+rVV10 and on the same k-points, another state, with opposed spins and no net moment, has a gap that is 0.07 eV wider."]}, "run_times": {"this_property": ["Our DFT code, r²SCAN+rVV10 single point with Bader charges (60 atoms, 80 k-points, spin-polarised): 2.1 min on 16 vCPUs (AMD EPYC)."]}}